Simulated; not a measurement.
{"formula": "TaN", "space_group": "P-62m", "property": "surface energy and work function", "of": {"face": "(1 0 -1 0)", "terminations": ["half a plane of TaN, with Ta at 1.50 Å beneath it as cut", "half a plane of TaN, with Ta at 1.50 Å beneath it as cut"]}, "method": {"name": "r²SCAN on a slab", "program": "dft", "known_error": "In our r²SCAN tests, work functions were 0.2 eV too low on average and up to 0.7 (37 faces of 16 crystals), and five elements' mean surface energies within 21% of measurement; compounds' are untested."}, "notes": ["The surface stress is rough: in our test on one face of a metal, it went from 0.8 to 1.9 N/m with the mesh and the thickness.", "The cut leaves half of one plane on each side, and a face that ends in a whole plane can have very different values.", "The cut breaks 46.3 Ta–Ta (3.00 to 3.34 Å) and 19.8 Ta–N (2.04 to 2.16 Å) bonds per nm², for the two new faces together.", "The slab's two sides end in the same planes, but their atoms may lie differently, so its energy and stress are their means, and any pair of numbers has one for each.", "The slab is bare and stoichiometric. A learned potential (PET-OMat) chose its cut and starting positions, from which r²SCAN relaxed it, with its middle held. A reconstruction may have been missed, and no other thickness was tried.", "The values leave out spin–orbit coupling."], "structure": {"cell": {"a": 5.2, "c": 2.91}, "sites": [["Ta", "1a", 0, 0, 0], ["Ta", "2d", "1/3", "2/3", 0.5], ["N", "3f", 0.3925, 0, 0]], "relaxed_in": "r²SCAN", "starting_structure": "a measured one from the Crystallography Open Database", "slab": {"atoms": 36, "thickness_A": 13.5, "surface_cell": {"a": 2.91, "b": 10.4, "gamma": 90.0}}}, "values": {"mean_surface_energy_J_per_m2": 3.3, "work_function_eV": [4.35, 4.35], "mean_tensile_surface_stress_averaged_over_directions_N_per_m": 1.7, "outer_atoms_move_out_from_slab_middle_A": [{"N": -0.14, "Ta": -0.02}, {"N": -0.14, "Ta": -0.02}]}, "measured": ["Measured on TaN (phase not stated): work function 4.3 eV (film, approximate, gate metal)."], "ground_state": {"method": "r²SCAN", "program": "dft", "energy_above_hull_meV_per_atom": 0, "magnetic_order": "none"}, "notes_on_the_results": {"notes": ["Another cut of this face gives 3.28 J/m², as the mean of its two sides."]}, "run_times": {"this_property": ["The learned potential PET-OMat, first guess at the structure, which DFT may not use (6 atoms): 11 s on 4 vCPUs (AMD EPYC).", "The learned potential PET-OMat, screening and relaxations of candidate slabs, 3 runs (at most 112 atoms): from 31 s (1 face) to 3.0 min (11 faces) on 16 vCPUs (Intel Xeon), summing to 4.7 min.", "r²SCAN relaxation in a fixed cell, 4 runs (cell with vacuum): from 1.9 min (18 atoms, 91 k-points, 7 steps) to 6.2 min (36 atoms, 52 k-points, 5 steps) on 16 vCPUs (AMD EPYC), summing to 16 min.", "r²SCAN single point, 5 runs: from 25 s (18 atoms, 209 k-points, cell with vacuum) to 2.3 min (36 atoms, 114 k-points, cell with vacuum) on 16 vCPUs (AMD EPYC), summing to 4.5 min.", "r²SCAN single point, 3 runs (6 atoms): from 80 s (2,850 k-points) to 90 s (3,267 k-points) on 4 vCPUs (Intel Xeon), summing to 4.2 min.", "Together these used 7.0 vCPU-hours.", "These runs were for 4 cuts of its faces together."]}}